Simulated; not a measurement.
{"formula": "CrSe2", "space_group": "P-3m1", "property": "band gap", "method": {"name": "HSE06, without phonons or spin–orbit coupling", "program": "dft", "known_error": "In our tests HSE06 left no gap in two magnets that are measured to have one of about 1 eV or more."}, "notes": ["The calculation keeps the crystal's symmetry, so it could miss a gap that needs orbitals or charges to order, or atoms to pair.", "The remaining notes are on the crystal's structure and ground state.", "Without a U, r²SCAN+rVV10 can turn an insulating sulfide or selenide with moments into a metal, as r²SCAN did GaV₄S₈ in our tests, though most such metals had no gap in HSE06 either.", "r²SCAN+rVV10 can give a metal moments that are too large, or that the real one lacks, and can choose the wrong order.", "r²SCAN's large moments on Cr made several metals' volumes over 5% too large in our tests."], "structure": {"cell": {"a": 3.516, "c": 5.675}, "sites": [["Cr", "1a", 0, 0, 0], ["Se", "2d", "1/3", "2/3", 0.2528]], "relaxed_in": "r²SCAN+rVV10", "starting_structure": "a calculated one from the Materials Project"}, "values": {"band_gap_eV": 0.0}, "measured": ["Measured on CrSe2 (1H (trigonal prismatic) monolayer, P63/mmc): band gap 0.75 eV (monolayer, film, nanostructure, scanning tunneling spectroscopy)."], "ground_state": {"method": "r²SCAN+rVV10", "program": "dft", "energy_above_hull_meV_per_atom": 43, "band_gap_eV": 0.0, "magnetic_order": "ferromagnetic"}, "notes_on_the_results": {"notes": ["Neither spin has a gap at the Fermi level in HSE06."]}, "run_times": {"this_property": ["HSE06 single point with band energies, 2 runs (3 atoms, 288 k-points, bands at 3 k-points, spin-polarised): 43 to 98 s each on 16 vCPUs (AMD EPYC).", "PBEsol+U single point, 6 runs (3 atoms, 48 k-points, spin-polarised): 2 to 4 s each on 4 vCPUs, summing to 19 s.", "PBEsol+U search for the lowest filling of the orbitals (3 atoms, 48 k-points, spin-polarised, light settings): 2 s on 4 vCPUs (Intel Xeon).", "Together these used 39 vCPU-minutes."]}}